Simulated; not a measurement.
{"material": "amorphous Al₁O₁.₂₉N₀.₁₄ on monolayer MoSe₂", "family": "amorphous insulators on monolayer channels", "design": {"channel": "MoSe2", "host": "Al", "guest": null, "share": 0.4, "nitrogen": 0.1}, "what": "one periodic stack of amorphous Al₁O₁.₂₉N₀.₁₄ and monolayer MoSe₂, with two interfaces", "formula": "Al61Mo12H8N9O82Se24", "method": "A stack is periodic, with one perfect trigonal prismatic sheet of 12 formula units between the two faces of a film of the insulator. The film was melted and quenched alone by the learned potential PET-MAD, with every mass set to 25 u, and four hydrogens on each face, which extra anions balance (two H₂O in an oxide). Restraints kept it within 21 Å, the anions apart, and each hydrogen on an anion near its face. That potential, with D3's dispersion, laid the sheet on the film and set the stack's height. Then r²SCAN+rVV10 relaxed its atoms for up to about eight steps at Γ, and r²SCAN at one other k-point lined up the sheet and the film's middle by the potentials at their atoms. The insulator's edges are medians over 6 cells of the glass alone, which PET-MAD quenched and r²SCAN relaxed. They are from PBE0 with 1/ε∞ of exact exchange, in one snapshot of PET-MAD's zero-point and 300 K vibrations. The sheet is cut from the 2H crystal, as r²SCAN+rVV10 relaxes that. Its edges are the free sheet's in HSE06, each moved as spin–orbit coupling moves r²SCAN's. The code is our DFT code, but for the crystal, the spin–orbit shifts and the glass's ε∞, which are VASP's.", "check_against_measurements": {"summary": "This method failed its check, against 20 barriers for holes by photoemission on MoS₂ and WS₂ of one or more layers. A change of insulator was 1.31 eV off (root mean square), where 0.5 was allowed and predicting no change gives 1.28. The values were 1.0 eV off, and the worst, one each of TiO₂ and ZnO, 2.5 eV. Three changes of channel on silica were 0.95 eV off, against 0.57. Six conduction edges by internal photoemission were from 0.4 eV too low to 1.4 eV too high. These figures are from before hydrogen was tethered to the anions in the melt. The channel's gap, which the barrier for electrons subtracts, is unchecked, as are the density, the permittivity and the bonds.", "properties": {}}, "caveats": ["The barriers rest on the dipoles of the film's faces, which the potential and the assumed amount of hydrogen set, and the standard errors leave that out. The potential feels no long-range field, and nothing keeps a film unpolarised. So a stack's barriers are for the film's middle, between faces whose own can differ by 2 eV. An insulator that is grown on a sheet may meet it quite differently, and its screening of the sheet's gap isn't included.", "A stack has a gap if r²SCAN gives it over 0.3 eV at its one k-point. The others are averaged in, and the mean is unsound if they are the majority.", "By our own rule, a cell is partly crystallised if its cations' strongest Bragg peak is over half a perfect crystal's. Glassy ones have 0.15 to 0.4 of it, and some lie between.", "The hybrid's gaps of these glasses can miss those of real films by about 2 eV either way. Silica's is 9.9 eV against a measured 8.9 (Afanas'ev and Stesmans, 2000).", "The quick quench leaves defects in some films, such as molecules of water, or silicon with under four anions."], "this_stack": {"electron_barrier_ev": 1.051, "hole_barrier_ev": 3.63, "r2scan_gap_at_one_k_point_ev": 1.982}, "mean_of_all_stacks": {"electron_barrier_ev": 1.577, "hole_barrier_ev": 3.103, "percent_with_a_gap": 100.0}, "partly_crystallised": false, "strongest_bragg_peak_of_the_cations": 0.185, "closest_pair_across_without_hydrogen": {"atoms": "Se–O", "angstrom": 2.8}, "hydrogens_on_no_anion": 0, "oxygens_with_two_or_more_hydrogens": 0, "quench_ps": 14.4, "structure_from_learned_potential": {"lattice_angstrom": [[11.46, 0.0, 0.0], [-5.73, 9.924, 0.0], [0.0, 0.0, 26.722]], "sites_fractional": [["Mo", 0.1426, 0.6463, 0.059], ["Se", 0.8118, 0.3144, 0.9958], ["Se", 0.8106, 0.3136, 0.1195], ["Mo", 0.3101, 0.98, 0.0575], ["Se", 0.9783, 0.6468, 0.9956], ["Se", 0.976, 0.648, 0.1202], ["Mo", 0.1438, 0.1472, 0.0568], ["Se", 0.8108, 0.8146, 0.9949], ["Se", 0.8101, 0.814, 0.119], ["Mo", 0.3114, 0.4825, 0.0568], ["Se", 0.9771, 0.1476, 0.9954], ["Se", 0.9783, 0.1468, 0.1193], ["Mo", 0.4767, 0.8135, 0.0577], ["Se", 0.1434, 0.4818, 0.9958], ["Se", 0.1452, 0.4798, 0.1199], ["Mo", 0.4782, 0.3143, 0.0567], ["Se", 0.1438, 0.9796, 0.9948], ["Se", 0.1418, 0.9795, 0.1183], ["Mo", 0.6442, 0.6482, 0.0569], ["Se", 0.3114, 0.3148, 0.9949], ["Se", 0.311, 0.3155, 0.1173], ["Mo", 0.8107, 0.9806, 0.0574], ["Se", 0.4778, 0.6492, 0.9947], ["Se", 0.4778, 0.6473, 0.1193], ["Mo", 0.6443, 0.1475, 0.0573], ["Se", 0.3072, 0.8111, 0.9973], ["Se", 0.311, 0.815, 0.1203], ["Mo", 0.8122, 0.4812, 0.0577], ["Se", 0.4772, 0.1459, 0.995], ["Se", 0.4775, 0.1482, 0.1189], ["Mo", 0.976, 0.8128, 0.057], ["Se", 0.6459, 0.4815, 0.9953], ["Se", 0.6443, 0.4812, 0.1185], ["Mo", 0.978, 0.3143, 0.0579], ["Se", 0.6434, 0.9801, 0.9957], ["Se", 0.6442, 0.981, 0.1193], ["O", 0.143, 0.0326, 0.7995], ["Al", 0.4259, 0.2192, 0.7177], ["O", 0.7662, 0.5614, 0.5166], ["N", 0.1492, 0.8893, 0.2897], ["N", 0.3436, 0.608, 0.6286], ["O", 0.7473, 0.0597, 0.696], ["O", 0.4775, 0.207, 0.5481], ["O", 0.419, 0.6957, 0.3822], ["O", 0.0537, 0.2552, 0.5158], ["N", 0.4869, 0.8856, 0.6937], ["Al", 0.7414, 0.7783, 0.8096], ["O", 0.785, 0.3477, 0.4678], ["Al", 0.635, 0.74, 0.5724], ["O", 0.6209, 0.1022, 0.6161], ["O", 0.8513, 0.8595, 0.2918], ["O", 0.7394, 0.9012, 0.7636], ["Al", 0.1394, 0.1774, 0.7697], ["N", 0.6713, 0.1648, 0.3887], ["Al", 0.6794, 0.9617, 0.495], ["Al", 0.1451, 0.2676, 0.2976], ["O", 0.7923, 0.1323, 0.4688], ["Al", 0.9221, 0.3058, 0.4904], ["Al", 0.0026, 0.7222, 0.3878], ["Al", 0.9506, 0.4542, 0.5681], ["Al", 0.7654, 0.899, 0.3344], ["O", 0.2926, 0.0195, 0.5877], ["O", 0.5891, 0.6915, 0.7106], ["O", 0.7282, 0.787, 0.3886], ["N", 0.2632, 0.299, 0.5986], ["O", 0.0344, 0.7908, 0.5391], ["Al", 0.5781, 0.9794, 0.3739], ["Al", 0.8119, 0.5705, 0.758], ["Al", 0.1584, 0.9537, 0.5445], ["Al", 0.1157, 0.6325, 0.4709], ["Al", 0.8084, 0.5124, 0.4639], ["O", 0.9752, 0.6438, 0.4461], ["Al", 0.4771, 0.0414, 0.5675], ["Al", 0.0838, 0.2039, 0.5763], ["Al", 0.8921, 0.9476, 0.418], ["N", 0.5169, 0.1238, 0.7342], ["O", 0.778, 0.4074, 0.7831], ["Al", 0.1946, 0.5307, 0.2821], ["O", 0.9967, 0.8807, 0.3856], ["O", 0.4076, 0.9188, 0.3607], ["O", 0.0569, 0.039, 0.5568], ["Al", 0.3862, 0.7341, 0.5281], ["Al", 0.4559, 0.708, 0.8199], ["O", 0.2596, 0.2031, 0.7222], ["O", 0.3731, 0.5913, 0.2761], ["N", 0.5077, 0.1889, 0.8409], ["O", 0.8441, 0.2814, 0.5544], ["Al", 0.0474, 0.8427, 0.8172], ["Al", 0.5732, 0.7381, 0.4229], ["O", 0.0923, 0.5863, 0.2453], ["O", 0.5595, 0.592, 0.3257], ["O", 0.5334, 0.5687, 0.5919], ["O", 0.6044, 0.8032, 0.6295], ["O", 0.4381, 0.8518, 0.8031], ["Al", 0.8748, 0.6688, 0.5603], ["Al", 0.4105, 0.924, 0.7486], ["O", 0.2745, 0.1529, 0.2062], ["Al", 0.6036, 0.5325, 0.3833], ["Al", 0.4435, 0.4806, 0.2805], ["Al", 0.0099, 0.9207, 0.3135], ["O", 0.4138, 0.8902, 0.9015], ["O", 0.1625, 0.368, 0.6831], ["O", 0.227, 0.3824, 0.4295], ["O", 0.9594, 0.6443, 0.3314], ["Al", 0.1488, 0.2342, 0.4678], ["Al", 0.1278, 0.4309, 0.3955], ["O", 0.4357, 0.4622, 0.6895], ["O", 0.522, 0.3606, 0.7579], ["O", 0.3227, 0.2936, 0.4889], ["O", 0.3396, 0.5461, 0.5209], ["Al", 0.2322, 0.0599, 0.2595], ["Al", 0.2884, 0.743, 0.381], ["Al", 0.1794, 0.5222, 0.6588], ["O", 0.7752, 0.0016, 0.5562], ["O", 0.7304, 0.4923, 0.4047], ["O", 0.1096, 0.6126, 0.6888], ["O", 0.397, 0.5598, 0.781], ["N", 0.8678, 0.0522, 0.3703], ["O", 0.0432, 0.4522, 0.6177], ["O", 0.1657, 0.8224, 0.8509], ["Al", 0.2894, 0.3175, 0.6713], ["O", 0.5297, 0.3536, 0.3598], ["O", 0.1107, 0.0982, 0.2938], ["O", 0.2385, 0.8381, 0.7492], ["O", 0.1841, 0.8371, 0.395], ["Al", 0.8347, 0.1701, 0.4013], ["O", 0.1448, 0.3654, 0.2445], ["Al", 0.22, 0.4838, 0.8044], ["Al", 0.303, 0.8016, 0.8527], ["O", 0.6931, 0.6169, 0.7782], ["Al", 0.523, 0.5283, 0.7497], ["N", 0.5294, 0.567, 0.4371], ["Al", 0.8279, 0.0766, 0.7578], ["O", 0.6037, 0.8791, 0.3223], ["O", 0.3776, 0.1154, 0.298], ["O", 0.2809, 0.096, 0.3818], ["Al", 0.9384, 0.5105, 0.6637], ["Al", 0.292, 0.9687, 0.3414], ["O", 0.1687, 0.3148, 0.8049], ["Al", 0.8847, 0.9364, 0.5395], ["O", 0.5706, 0.0456, 0.5121], ["Al", 0.6418, 0.8639, 0.7049], ["O", 0.9798, 0.6934, 0.7756], ["O", 0.9009, 0.556, 0.6], ["O", 0.9094, 0.3463, 0.6998], ["O", 0.992, 0.1386, 0.7321], ["Al", 0.1122, 0.6727, 0.7507], ["O", 0.5946, 0.9032, 0.4324], ["O", 0.8186, 0.9099, 0.4785], ["Al", 0.9061, 0.3662, 0.7682], ["O", 0.527, 0.2243, 0.4477], ["O", 0.2866, 0.6311, 0.8468], ["O", 0.4264, 0.2456, 0.6544], ["O", 0.8355, 0.2052, 0.7919], ["O", 0.8049, 0.7801, 0.5718], ["Al", 0.3999, 0.1924, 0.4895], ["O", 0.9757, 0.3196, 0.4229], ["Al", 0.4863, 0.7021, 0.323], ["Al", 0.3648, 0.2012, 0.5959], ["O", 0.3187, 0.3326, 0.3113], ["Al", 0.5055, 0.613, 0.6555], ["Al", 0.7873, 0.1366, 0.5918], ["O", 0.1627, 0.5916, 0.412], ["O", 0.1252, 0.3966, 0.3309], ["Al", 0.6034, 0.2721, 0.7857], ["O", 0.0808, 0.5063, 0.7793], ["O", 0.8998, 0.8381, 0.8325], ["Al", 0.5986, 0.0733, 0.6836], ["Al", 0.3537, 0.4864, 0.5806], ["Al", 0.439, 0.7969, 0.6345], ["Al", 0.6512, 0.1751, 0.466], ["O", 0.4846, 0.4239, 0.2283], ["Al", 0.0947, 0.7071, 0.2915], ["O", 0.4091, 0.8566, 0.5782], ["Al", 0.9859, 0.2465, 0.6832], ["Al", 0.6346, 0.3092, 0.3945], ["O", 0.8319, 0.547, 0.696], ["O", 0.2493, 0.0244, 0.4853], ["Al", 0.1618, 0.9879, 0.4256], ["O", 0.5628, 0.786, 0.5208], ["O", 0.0689, 0.0723, 0.4427], ["O", 0.2223, 0.6792, 0.3186], ["O", 0.951, 0.1763, 0.6208], ["O", 0.2762, 0.749, 0.4893], ["Al", 0.3765, 0.4678, 0.468], ["O", 0.6049, 0.7474, 0.8461], ["Al", 0.3747, 0.2314, 0.3402], ["O", 0.0277, 0.4894, 0.509], ["H", 0.3587, 0.2377, 0.209], ["H", 0.1656, 0.3562, 0.2102], ["H", 0.0402, 0.5475, 0.2153], ["H", 0.5566, 0.4765, 0.2054], ["H", 0.4996, 0.8946, 0.9], ["H", 0.2354, 0.0634, 0.8097], ["H", 0.4944, 0.2413, 0.8686], ["H", 0.5088, 0.1093, 0.8569]]}, "structure_after_r2scan": {"lattice_angstrom": [[11.46, 0.0, 0.0], [-5.73, 9.924, 0.0], [0.0, 0.0, 26.722]], "sites_fractional": [["Mo", 0.1005, 0.6105, 0.0466], ["Se", 0.7688, 0.2778, 0.9832], ["Se", 0.7683, 0.2777, 0.1077], ["Mo", 0.2681, 0.9445, 0.0456], ["Se", 0.9357, 0.6113, 0.9834], ["Se", 0.934, 0.6111, 0.1083], ["Mo", 0.1019, 0.1114, 0.0454], ["Se", 0.7692, 0.7788, 0.983], ["Se", 0.7684, 0.7771, 0.1078], ["Mo", 0.2692, 0.4459, 0.0449], ["Se", 0.935, 0.1109, 0.9834], ["Se", 0.9363, 0.1115, 0.1081], ["Mo", 0.4347, 0.7778, 0.0457], ["Se", 0.1009, 0.445, 0.9835], ["Se", 0.1023, 0.4436, 0.1081], ["Mo", 0.4349, 0.2777, 0.0453], ["Se", 0.1017, 0.9443, 0.983], ["Se", 0.1011, 0.9444, 0.1076], ["Mo", 0.6019, 0.6121, 0.0451], ["Se", 0.2686, 0.2781, 0.9829], ["Se", 0.2685, 0.28, 0.1067], ["Mo", 0.7698, 0.9446, 0.0462], ["Se", 0.4356, 0.6129, 0.9826], ["Se", 0.4353, 0.6113, 0.1075], ["Mo", 0.6018, 0.1113, 0.0454], ["Se", 0.2655, 0.7753, 0.9845], ["Se", 0.2685, 0.7784, 0.1082], ["Mo", 0.7689, 0.4446, 0.0455], ["Se", 0.4346, 0.1106, 0.9831], ["Se", 0.4356, 0.1113, 0.1074], ["Mo", 0.935, 0.7777, 0.0455], ["Se", 0.6022, 0.4447, 0.9831], ["Se", 0.6018, 0.445, 0.1071], ["Mo", 0.935, 0.2772, 0.0458], ["Se", 0.6038, 0.9442, 0.9844], ["Se", 0.6019, 0.9448, 0.1079], ["O", 0.1508, 0.0424, 0.8046], ["Al", 0.4356, 0.2274, 0.7216], ["O", 0.7773, 0.5698, 0.519], ["N", 0.1563, 0.894, 0.2923], ["N", 0.3536, 0.618, 0.6318], ["O", 0.7581, 0.069, 0.6998], ["O", 0.4892, 0.2165, 0.5511], ["O", 0.43, 0.7047, 0.3839], ["O", 0.064, 0.2635, 0.5184], ["N", 0.4979, 0.8971, 0.6969], ["Al", 0.7497, 0.7862, 0.8134], ["O", 0.7949, 0.3549, 0.4712], ["Al", 0.6449, 0.749, 0.5757], ["O", 0.6328, 0.1125, 0.6193], ["O", 0.8621, 0.8681, 0.2945], ["O", 0.7492, 0.9098, 0.7675], ["Al", 0.1497, 0.1873, 0.774], ["N", 0.6812, 0.1719, 0.3908], ["Al", 0.6909, 0.9703, 0.4976], ["Al", 0.1545, 0.2745, 0.2997], ["O", 0.8028, 0.1405, 0.471], ["Al", 0.9325, 0.3137, 0.4933], ["Al", 0.0125, 0.7294, 0.3903], ["Al", 0.9607, 0.4633, 0.5711], ["Al", 0.7772, 0.9099, 0.3365], ["O", 0.3023, 0.0293, 0.5903], ["O", 0.5976, 0.7013, 0.7142], ["O", 0.7399, 0.7993, 0.3912], ["N", 0.2742, 0.3087, 0.6016], ["O", 0.0429, 0.8011, 0.5411], ["Al", 0.5867, 0.9861, 0.3765], ["Al", 0.8207, 0.5788, 0.7615], ["Al", 0.1688, 0.963, 0.5472], ["Al", 0.1258, 0.6401, 0.4734], ["Al", 0.8175, 0.5189, 0.4663], ["O", 0.9845, 0.6499, 0.4483], ["Al", 0.49, 0.0517, 0.5704], ["Al", 0.0945, 0.2134, 0.5792], ["Al", 0.903, 0.9563, 0.4203], ["N", 0.5282, 0.1341, 0.7384], ["O", 0.7876, 0.4164, 0.7868], ["Al", 0.2038, 0.5372, 0.2839], ["O", 0.0076, 0.8886, 0.3881], ["O", 0.4169, 0.9262, 0.3622], ["O", 0.0677, 0.0488, 0.5593], ["Al", 0.3967, 0.744, 0.5313], ["Al", 0.4649, 0.7162, 0.8238], ["O", 0.2695, 0.2128, 0.7265], ["O", 0.3828, 0.5992, 0.2782], ["N", 0.5185, 0.2043, 0.8458], ["O", 0.8559, 0.2899, 0.5575], ["Al", 0.0544, 0.8514, 0.821], ["Al", 0.5837, 0.746, 0.4247], ["O", 0.0993, 0.5901, 0.2477], ["O", 0.5681, 0.5974, 0.3276], ["O", 0.5431, 0.578, 0.5953], ["O", 0.6136, 0.8118, 0.6327], ["O", 0.4504, 0.861, 0.8061], ["Al", 0.8844, 0.6776, 0.563], ["Al", 0.4215, 0.9339, 0.7521], ["O", 0.265, 0.1293, 0.2016], ["Al", 0.6094, 0.5348, 0.3851], ["Al", 0.453, 0.4878, 0.2811], ["Al", 0.0207, 0.9296, 0.3159], ["O", 0.4246, 0.9094, 0.9012], ["O", 0.1727, 0.3765, 0.6862], ["O", 0.2372, 0.3908, 0.4325], ["O", 0.9683, 0.6479, 0.3345], ["Al", 0.1595, 0.2421, 0.4706], ["Al", 0.1384, 0.4387, 0.398], ["O", 0.4452, 0.4719, 0.6927], ["O", 0.5324, 0.3705, 0.761], ["O", 0.3336, 0.3013, 0.4914], ["O", 0.351, 0.5554, 0.524], ["Al", 0.239, 0.0611, 0.2595], ["Al", 0.2979, 0.7501, 0.3827], ["Al", 0.1894, 0.5312, 0.6624], ["O", 0.7872, 0.0113, 0.5589], ["O", 0.7369, 0.4965, 0.4073], ["O", 0.1201, 0.6221, 0.6924], ["O", 0.4054, 0.5677, 0.7847], ["N", 0.8815, 0.0628, 0.3725], ["O", 0.053, 0.4623, 0.6212], ["O", 0.1716, 0.8291, 0.854], ["Al", 0.3001, 0.3255, 0.6748], ["O", 0.5377, 0.3569, 0.3612], ["O", 0.1225, 0.1061, 0.2953], ["O", 0.2494, 0.8454, 0.7535], ["O", 0.1945, 0.844, 0.3972], ["Al", 0.846, 0.1792, 0.4033], ["O", 0.1542, 0.372, 0.2467], ["Al", 0.2287, 0.4936, 0.8082], ["Al", 0.3106, 0.8112, 0.8546], ["O", 0.7026, 0.6261, 0.7814], ["Al", 0.5323, 0.5373, 0.7531], ["N", 0.539, 0.5745, 0.4388], ["Al", 0.8387, 0.085, 0.7616], ["O", 0.6143, 0.8874, 0.3247], ["O", 0.3848, 0.1205, 0.2982], ["O", 0.2905, 0.1022, 0.3827], ["Al", 0.9494, 0.519, 0.6669], ["Al", 0.3007, 0.9748, 0.3424], ["O", 0.1768, 0.3245, 0.8091], ["Al", 0.8957, 0.9448, 0.5421], ["O", 0.5825, 0.0545, 0.515], ["Al", 0.651, 0.8736, 0.709], ["O", 0.9883, 0.7036, 0.7785], ["O", 0.9119, 0.5664, 0.603], ["O", 0.9205, 0.355, 0.7036], ["O", 0.0026, 0.1469, 0.7357], ["Al", 0.1206, 0.6814, 0.7544], ["O", 0.6038, 0.9108, 0.4352], ["O", 0.8305, 0.9196, 0.4811], ["Al", 0.9152, 0.3745, 0.772], ["O", 0.5368, 0.2309, 0.4502], ["O", 0.2951, 0.6414, 0.8498], ["O", 0.4321, 0.2519, 0.6581], ["O", 0.8457, 0.2135, 0.7955], ["O", 0.8143, 0.7887, 0.5745], ["Al", 0.411, 0.2003, 0.4925], ["O", 0.9859, 0.3288, 0.4257], ["Al", 0.4971, 0.7098, 0.3247], ["Al", 0.3756, 0.2109, 0.5989], ["O", 0.3285, 0.3405, 0.3128], ["Al", 0.5154, 0.6231, 0.659], ["Al", 0.7988, 0.1454, 0.5952], ["O", 0.1742, 0.5998, 0.4148], ["O", 0.1365, 0.4043, 0.3334], ["Al", 0.6129, 0.2825, 0.7897], ["O", 0.0889, 0.5154, 0.7829], ["O", 0.9077, 0.8469, 0.8367], ["Al", 0.6101, 0.0841, 0.6873], ["Al", 0.364, 0.496, 0.584], ["Al", 0.4492, 0.8072, 0.6378], ["Al", 0.6618, 0.1826, 0.4684], ["O", 0.4879, 0.4265, 0.2291], ["Al", 0.1013, 0.7112, 0.2936], ["O", 0.4205, 0.8672, 0.5811], ["Al", 0.9963, 0.2549, 0.6868], ["Al", 0.6429, 0.3136, 0.3964], ["O", 0.8422, 0.5536, 0.6997], ["O", 0.2604, 0.0327, 0.4878], ["Al", 0.1738, 0.9962, 0.4277], ["O", 0.5735, 0.7955, 0.5241], ["O", 0.0812, 0.0812, 0.4447], ["O", 0.2307, 0.6855, 0.3207], ["O", 0.9625, 0.1856, 0.6242], ["O", 0.2856, 0.7568, 0.4925], ["Al", 0.3872, 0.4762, 0.471], ["O", 0.6133, 0.7538, 0.8499], ["Al", 0.3827, 0.2365, 0.3403], ["O", 0.0381, 0.4977, 0.512], ["H", 0.3468, 0.2151, 0.1979], ["H", 0.1678, 0.3604, 0.2118], ["H", 0.0473, 0.5498, 0.2179], ["H", 0.5518, 0.4726, 0.2028], ["H", 0.5157, 0.9316, 0.894], ["H", 0.2405, 0.0743, 0.8184], ["H", 0.5103, 0.2614, 0.873], ["H", 0.5148, 0.1237, 0.863]]}, "definitions": "The barrier for holes is the channel's valence edge less the insulator's, and that for electrons is the insulator's conduction edge less the channel's. By our own rule, the glass's valence edge passes over one filled level for every 20 anions, which in oxides usually puts it 0.2 to 0.7 eV under the highest, and with nitrogen can put it further. Its conduction edge passes over up to as many empty levels that are spread over fewer than ten atoms.", "run_times": ["r²SCAN and HSE06 on the channel in our DFT code, 2 runs (3 to 12 atoms): 10 to 58 s each on 16 vCPUs (AMD EPYC).", "melt, quench and vibrations of the glass with PET-MAD, 6 runs (124 atoms): 1,336 to 3,092 s each on 4 vCPUs (AMD EPYC, Intel Xeon).", "r²SCAN relaxation of the glass in our DFT code, 6 runs (124 atoms): 96 to 401 s each on 16 vCPUs (AMD EPYC, Intel Xeon).", "levels of the glass in our DFT code, once with HSE06 and twice with dielectric-dependent PBE0, 6 runs (124 atoms): 102 to 258 s each on 16 vCPUs (AMD EPYC, Intel Xeon).", "melt and quench of the film with PET-MAD, 16 runs (160 atoms): 1,714 to 3,637 s each on 4 vCPUs (AMD EPYC).", "relaxation of the sheet on the film with PET-MAD and D3, 16 runs (196 atoms): 605 to 812 s each on 4 vCPUs (AMD EPYC).", "r²SCAN+rVV10 relaxation of the stack in our DFT code, 16 runs (196 atoms): 85 to 133 s each on 16 vCPUs (AMD EPYC, Intel Xeon)."]}